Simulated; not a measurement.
{"formula": "OsTe2", "space_group": "Pnnm", "property": "infrared spectrum", "method": {"name": "r²SCAN, from the harmonic vibrations at Γ and the Born charges", "program": "dft", "known_error": "In our tests of r²SCAN on 200 measured infrared and Raman lines of 41 crystals, half of the frequencies were within 1.6% and nine in ten within 7%, soft ones worst, but no intensity was compared with a measurement."}, "notes": ["By symmetry, the optical modes are 2Ag + 2B1g + B2g + B3g, seen in Raman spectra alone; B1u + 3B2u + 3B3u, seen in infrared spectra alone; and 2Au, seen in neither.", "Only a few kinds of bond are examined in naming a mode's motion, so it may also stretch others.", "The lines are at their harmonic, transverse frequencies. Stability away from Γ wasn't calculated. Intensities are areas, averaged over directions and for a mole of the formula as it's written. A relative one has the largest as 100, and is null where symmetry forbids the line. Brackets give the direction of the field that is absorbed. Only the main shares of the kinetic energy are given.", "The values leave out spin–orbit coupling."], "caution": "The crystal's structure or ground state is in some doubt; see the notes after the results.", "structure": {"cell": {"a": 5.32, "b": 6.436, "c": 4.072}, "sites": [["Os", "2a", 0, 0, 0], ["Te", "4g", 0.2224, 0.367, 0]], "relaxed_in": "r²SCAN", "starting_structure": "a calculated one from the Materials Cloud three-dimensional crystals database, as copied in the data set Massive Atomic Diversity"}, "values": {"infrared_active_lines": 7, "strongest_line_cm-1": 208, "its_intensity_km_per_mol": 255, "total_intensity_km_per_mol": 923, "highest_polar_longitudinal_frequency_cm-1": 237, "lines": [{"frequency_cm-1": 97, "symmetry": "Au", "relative_intensity": null, "raman_active": false, "kinetic_energy": "Os 65%, Te 35%"}, {"frequency_cm-1": 120, "symmetry": "B2u (∥ b)", "relative_intensity": 6, "raman_active": false, "kinetic_energy": "Te 59%, Os 41%"}, {"frequency_cm-1": 147, "symmetry": "B3u (∥ a)", "relative_intensity": 68, "raman_active": false, "kinetic_energy": "Os 54%, Te 46%"}, {"frequency_cm-1": 151, "symmetry": "B2u (∥ b)", "relative_intensity": 35, "raman_active": false, "kinetic_energy": "Os 67%, Te 33%"}, {"frequency_cm-1": 155, "symmetry": "Ag", "relative_intensity": null, "raman_active": true, "kinetic_energy": "Te 100%"}, {"frequency_cm-1": 156, "symmetry": "B2g", "relative_intensity": null, "raman_active": true, "kinetic_energy": "Te 100%"}, {"frequency_cm-1": 159, "symmetry": "B3g", "relative_intensity": null, "raman_active": true, "kinetic_energy": "Te 100%"}, {"frequency_cm-1": 164, "symmetry": "B3u (∥ a)", "relative_intensity": 9, "raman_active": false, "kinetic_energy": "Os 68%, Te 32%"}, {"frequency_cm-1": 188, "symmetry": "Ag", "relative_intensity": null, "raman_active": true, "kinetic_energy": "Te 100%", "motion": "stretches Os–Te"}, {"frequency_cm-1": 189, "symmetry": "B1g", "relative_intensity": null, "raman_active": true, "kinetic_energy": "Te 100%"}, {"frequency_cm-1": 196, "symmetry": "B3u (∥ a)", "relative_intensity": 65, "raman_active": false, "kinetic_energy": "Te 65%, Os 35%", "motion": "stretches Os–Te"}, {"frequency_cm-1": 196, "symmetry": "Au", "relative_intensity": null, "raman_active": false, "kinetic_energy": "Te 65%, Os 35%", "motion": "stretches Os–Te"}, {"frequency_cm-1": 207, "symmetry": "B1u (∥ c)", "relative_intensity": 79, "raman_active": false, "kinetic_energy": "Os 57%, Te 43%", "motion": "stretches Os–Te"}, {"frequency_cm-1": 208, "symmetry": "B2u (∥ b)", "relative_intensity": 100, "raman_active": false, "kinetic_energy": "Te 51%, Os 49%", "motion": "stretches Os–Te"}, {"frequency_cm-1": 229, "symmetry": "B1g", "relative_intensity": null, "raman_active": true, "kinetic_energy": "Te 100%", "motion": "stretches Os–Te"}]}, "ground_state": {"method": "r²SCAN", "program": "dft", "energy_above_hull_meV_per_atom": 0, "magnetic_order": "none"}, "notes_on_the_results": {"notes": ["The Born charges, as means over directions and each element's atoms, are −5.79 for Os and 2.90 for Te. A line's dipole needn't follow from the mean Born charges, since their principal values run from 2.37 to 3.52 for Te.", "The remaining notes are on the crystal's structure and ground state.", "Without spin–orbit coupling, a narrow gap in r²SCAN of a compound of Sb, Te, Hg or Tl can be too wide as well as too narrow."]}, "run_times": {"this_property": ["r²SCAN DFPT Γ-point phonons, permittivity and Born charges with their ground state (6 atoms, 160 k-points, further k-points of its own for the field's response): 35 s on 16 vCPUs (AMD EPYC)."]}}